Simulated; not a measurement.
{"formula": "Cd2ZnTe3", "space_group": "Cc", "property": "second-order optical susceptibility", "method": {"name": "r²SCAN perturbation theory to third order, for the electrons at low frequency with the ions held, on the structure from r²SCAN+rVV10", "program": "The DFT code, with our own scripts for the figures over directions", "known_error": "In our tests on CdTe, ZnGeP₂, GaAs and ZnO, whose gaps in r²SCAN are under 1.5 eV, the largest entries were 1.2, 1.2, 1.35 and 3.2 times those measured with infrared light (ZnO's by Zu et al., arXiv:2304.14532), and a smaller entry was far rougher."}, "notes": ["The response has local fields but no excitons, and keeps r²SCAN's own gap, which is about 1.4 eV on its k-mesh, though a mesh can miss the band edges.", "d is half of χ⁽²⁾, in Voigt's notation with x along a, y along b and z normal to both. Symmetry, and Kleinman's at low frequency, gives the entries that aren't listed, and all change sign in the inverted crystal.", "A powder's d is Kurtz and Perry's root mean square over orientations, which ignores phase matching. The largest d is a size, without its sign.", "The values leave out spin–orbit coupling.", "The remaining notes are on the crystal's structure and ground state.", "The gap in r²SCAN+rVV10 is typically 20 to 30% too narrow, by our tests.", "With spin–orbit coupling a gap in r²SCAN+rVV10 is usually too narrow, so it needn't be nearer the real one than the gap without."], "structure": {"cell": {"a": 7.791, "b": 13.542, "c": 7.771, "beta": 109.16}, "sites": [["Cd", "4a", 0, 0.0845, 0], ["Cd", "4a", 0.0022, 0.2542, 0.4994], ["Zn", "4a", 0.0006, 0.4203, 0.9987], ["Te", "4a", 0.1166, 0.4253, 0.3602], ["Te", "4a", 0.1208, 0.2601, 0.8823], ["Te", "4a", 0.1423, 0.0843, 0.3832]], "relaxed_in": "r²SCAN+rVV10", "starting_structure": "a calculated one from the Alexandria database"}, "values": {"powder_d_pm_per_V": 54.1, "largest_d_with_pump_and_harmonic_polarised_alike_pm_per_V": 74.4, "light_polarised_for_that_d": "at θ = 71° from z and φ = 0° from x", "d_pm_per_V": {"d33": 72.8, "d11": -53.3, "d12": 52.4, "d32": -37.3, "d31": -36.8, "d13": 0.81}, "refractive_indices_for_light_polarised": {"at θ = 28° from z and φ = 180° from x": 2.756, "at θ = 62° from z and φ = 0° from x": 2.769, "along b": 2.77}, "miller_ratio_pm_per_V": 0.184}, "ground_state": {"method": "r²SCAN+rVV10", "program": "dft", "energy_above_hull_meV_per_atom": 4, "magnetic_order": "none"}, "notes_on_the_results": {"notes": ["Miller's ratio is the powder's d over the cube of the mean linear susceptibility. The run bounds its own numerical error at 0.06 pm/V in an entry of d."]}, "run_times": {"this_property": ["r²SCAN DFPT Raman tensors and χ⁽²⁾ with their ground state (12 atoms, 3×3×3 k-mesh, 7×7×7 k-mesh for the density and further k-points of its own for the field's response): 31 min on 16 vCPUs (AMD EPYC)."]}}